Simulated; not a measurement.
{"formula": "C18H20CuN4O6", "space_group": "P-1", "property": "magnetic ground state among collinear orders", "method": {"name": "r²SCAN+rVV10", "program": "dft", "known_error": "On insulators without a U in our tests, it told rightly whether a magnet has a net moment or is an antiferromagnet in 124 of 135, missed measured ordered moments by 0.4 μB on average, and gave an order to 9 of 22 that really have none. Its competing phases and elements may have used one too. Put on one zero, their energies agreed within 0.13 meV per atom in nine of ten, but about one magnetic run in fifty ended in another state."}, "notes": ["The moments are spins alone, and a site's is that within a sphere whose radius is about 0.4 of its atom's shortest bond.", "A label such as N1 counts that element's sites, in the structure's order.", "r²SCAN binds monovalent Cu in oxides too weakly against divalent Cu and the metal, by about 0.1 eV for each Cu atom in our test against measurement. So it makes Cu₂O unstable against CuO and Cu, though the real one is stable.", "Without a U, the gap in r²SCAN+rVV10 of a compound with moments on an open d shell can be several times too narrow."], "caution": "Some of these results are doubtful; see the notes after them.", "structure": {"cell": {"a": 7.643, "b": 7.73, "c": 8.967, "alpha": 65.48, "beta": 71, "gamma": 79.57}, "sites": [["N", "2i", 0.1972, 0.1677, 0.9547], ["N", "2i", 0.2361, 0.4529, 0.3338], ["H", "2i", 0.0419, 0.2958, 0.4826], ["H", "2i", 0.1702, 0.3445, 0.7147], ["H", "2i", 0.1902, 0.8092, 0.564], ["H", "2i", 0.2182, 0.05, 0.4244], ["H", "2i", 0.2302, 0.6065, 0.0824], ["H", "2i", 0.2428, 0.0104, 0.1894], ["H", "2i", 0.4547, 0.5135, 0.6276], ["H", "2i", 0.4694, 0.8309, 0.8771], ["H", "2i", 0.4795, 0.7986, 0.6373], ["H", "2i", 0.48, 0.1447, 0.5808], ["Cu", "1a", 0, 0, 0], ["C", "2i", 0.1395, 0.9984, 0.6885], ["C", "2i", 0.2469, 0.9415, 0.5402], ["C", "2i", 0.2541, 0.3094, 0.8011], ["C", "2i", 0.2939, 0.1246, 0.0675], ["C", "2i", 0.3033, 0.5667, 0.1792], ["C", "2i", 0.4125, 0.4032, 0.7535], ["C", "2i", 0.4547, 0.9099, 0.5206], ["C", "2i", 0.4532, 0.2136, 0.0298], ["C", "2i", 0.4798, 0.6477, 0.1329], ["O", "2i", 0.0226, 0.1376, 0.6706], ["O", "2i", 0.0694, 0.3895, 0.3606], ["O", "2i", 0.1697, 0.8977, 0.8325]], "relaxed_in": "r²SCAN+rVV10", "starting_structure": "a measured one from the Crystallography Open Database"}, "values": {"magnetic_order": "ferromagnetic", "kind_of_order_is_decided_in_this_method": false, "net_moment_μB_per_formula_unit": 1.0, "magnetisation_T": 0.026, "site_moments_μB": {"N1": 0.05, "Cu": 0.64, "O3": 0.07}, "list_of_orders": [{"order": "spins opposed in all of the Cu–Cu pairs at 7.64 Å, none at 7.73 Å and all at 8.97 Å", "energy_meV_per_magnetic_atom": -0.2}, {"order": "spins opposed in all of the Cu–Cu pairs at 7.64 Å, all at 7.73 Å and all at 8.97 Å", "energy_meV_per_magnetic_atom": -0.2}, {"order": "spins opposed in none of the Cu–Cu pairs at 7.64 Å, none at 7.73 Å and all at 8.97 Å", "energy_meV_per_magnetic_atom": -0.1}, {"order": "spins opposed in none of the Cu–Cu pairs at 7.64 Å, all at 7.73 Å and all at 8.97 Å", "energy_meV_per_magnetic_atom": -0.1}, {"order": "parallel spins", "energy_meV_per_magnetic_atom": 0}]}, "ground_state": {"method": "r²SCAN+rVV10", "program": "dft", "energy_above_hull_meV_per_atom": 265}, "notes_on_the_results": {"notes": ["By their coarse meshes of k-points, the list's energies can be several meV off.", "Its volume ends 7% smaller and its cell's b ends 6% shorter than in the measured structure from which it began. The calculation leaves out thermal and zero-point expansion.", "The magnetic order is undecided, since the lowest states are too close to rank with confidence. One of them has opposed spins and no net moment, and the values are for another. The spins lie 7.6 Å or more apart and hardly couple, so they would be paramagnetic at all but the lowest temperatures.", "No state is clearly lower than this one, of those found from 13 collinear starts. The list's distances and energies, per Cu, are from rougher runs with fewer k-points, on the structure relaxed from parallel spins. With the full k-points, and relaxed only where that promised a gain, the best other state lies 0.2 meV per Cu lower. That is so slight that parallel spins are shown by convention. The gap depends on the order: in r²SCAN+rVV10 and on the same k-points, another state, with opposed spins and no net moment, has a gap that is 0.09 eV wider. The list leaves out further states, from −0.1 up."]}}